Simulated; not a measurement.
{"formula": "La2IrAgIn", "space_group": "P2_1/m", "property": "Bader charges", "method": {"name": "r²SCAN, with Bader's analysis of the density", "program": "our DFT code", "known_error": "In our tests on over 100 crystals, our DFT code's and VASP's mean charges of an element differed by 0.01 e in the median, and by about 0.3 e at most, in perchlorates, where our DFT code's match a calculation with all the electrons."}, "notes": ["A Bader charge is not an oxidation state: in a salt it's usually smaller, and in an alloy it also counts how the atoms share the space.", "Our own script averages the atoms' charges, and gives any maximum of the density on a bond between two like atoms of a non-metal or metalloid to those atoms.", "Electrons between the atoms, as in an electride, count as an atom's unless the density has a maximum there.", "The values leave out spin–orbit coupling."], "values": {"mean_charges_e": {"La": 1.39, "Ir": -1.56, "Ag": -1.07, "In": -0.14}, "mean_basin_volumes_Å3": {"La": 24.5, "Ir": 26.7, "Ag": 30.9, "In": 25.5}}, "structure": {"cell": {"a": 7.811, "b": 4.347, "c": 8.373, "beta": 111.8}, "sites": [["La", "2e", 0.0306, 0.25, 0.2284], ["La", "2e", 0.6519, 0.25, 0.3857], ["Ir", "2e", 0.1087, 0.25, 0.6208], ["Ag", "2e", 0.673, 0.25, 0.8149], ["In", "2e", 0.3442, 0.25, 0.9564]], "relaxed_in": "r²SCAN", "starting_structure": "a calculated one from the Alexandria database"}, "ground_state": {"method": "r²SCAN", "program": "our DFT code", "energy_above_hull_meV_per_atom": 49, "magnetic_order": "none"}, "run_times": {"this_property": ["Our DFT code, r²SCAN single point with Bader charges (10 atoms, 360 k-points): 30 s on 16 vCPUs (Intel Xeon)."]}}